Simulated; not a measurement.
{"formula": "RbGdCuTe3", "space_group": "Cmcm", "property": "electric field gradients and quadrupole couplings", "method": {"name": "r²SCAN+rVV10", "program": "dft", "known_error": "In our tests on 74 crystals, none a known magnet or with a U, 83 quadrupole couplings lay typically 10% from the measured ones, but small ones can be far off, and in four salts with nearly degenerate d orbitals Fe's Mössbauer splittings were mostly 1.6 to 3 times too large."}, "notes": ["The gradients are for atoms at rest. Vzz is the tensor's principal value of largest size. A coupling is the size of eQVzz/h, for the isotope's tabulated quadrupole moment Q (Stone, IAEA, INDC(NDS)-0833, 2021). A site's number counts its element's sites in the structure's order.", "Spin–orbit coupling is left out, which can move the gradients at and beside Gd and Te. In our tests it moved some heavy elements' by next to nothing, and Bi's in Bi₂Se₃ by over half.", "The gradient at Gd is less sure than the known error says: in our tests on three metals, Gd's was 0.4 to 1.6 times the measured one.", "The gradients are those of the magnetic state, whose order, uneven filling of the orbitals or slight distortion can give a site a gradient or an asymmetry that the structure's symmetry forbids. Where it makes a site's atoms differ, the largest is given. An NQR line leaves out the hyperfine field of that order, which would split it."], "caution": "Some of these results are doubtful; see the notes after them.", "values": {"sites": {"Rb": {"Vzz_1e21_V_per_m2": -1.19, "asymmetry": 0.58, "isotope": "87Rb", "quadrupole_coupling_size_MHz": 3.84, "highest_NQR_line_MHz": 2.03}, "Gd": {"Vzz_1e21_V_per_m2": -3.04, "asymmetry": 0.42, "isotope": "155Gd", "quadrupole_coupling_size_MHz": 93.5, "highest_NQR_line_MHz": 48.1}, "Cu": {"Vzz_1e21_V_per_m2": -1.53, "asymmetry": 0.21, "Vzz_axis": "along c", "isotope": "63Cu", "quadrupole_coupling_size_MHz": 8.14, "highest_NQR_line_MHz": 4.1}, "Te1": {"Vzz_1e21_V_per_m2": 19.8, "asymmetry": 0.0}, "Te2": {"Vzz_1e21_V_per_m2": 13.1, "asymmetry": 0.91}}}, "structure": {"cell": {"a": 4.239, "b": 16.197, "c": 11.441}, "sites": [["Rb", "4c", 0, 0.257, 0.25], ["Gd", "4a", 0, 0, 0], ["Cu", "4c", 0, 0.5355, 0.25], ["Te", "4c", 0, 0.9374, 0.25], ["Te", "8f", 0, 0.3706, 0.5654]], "relaxed_in": "r²SCAN+rVV10", "starting_structure": "a calculated one from the Open Quantum Materials Database"}, "ground_state": {"method": "r²SCAN+rVV10", "program": "dft", "energy_above_hull_meV_per_atom": 52, "magnetic_order": "ferromagnetic", "kind_of_order_is_decided_in_this_method": false}, "notes_on_the_results": {"notes": ["By Löwdin's projections, Cu's d orbitals hold 9.73 electrons, and dxy + dx²−y² − (dxz + dyz)/2 − dz² is −0.01, with z along the axis of Vzz. These counts move charge from anions to cations, so they compare only between sites with like neighbours, and to about 0.03 electron. A positive imbalance makes Vzz more positive, but uneven p orbitals, which aren't counted, often outweigh it.", "At Rb, Gd, Te1 and Te2, a coarser mesh of k-points may change the gradient by up to a quarter, or by 0.04 × 10²¹ V/m² where it is small.", "Where the asymmetry is near 1, Vzz's sign and axis say little.", "The remaining notes are on the crystal's structure and ground state.", "The magnetic order is undecided, since the lowest states are too close to rank with confidence.", "r²SCAN+rVV10 can choose the wrong magnetic order in a metal."]}, "run_times": {"this_property": ["r²SCAN+rVV10 single point with electric field gradients, 2 runs (12 atoms, spin-polarised): 2.4 min (270 k-points) and 3.3 min (480 k-points) on 16 vCPUs (Intel Xeon).", "r²SCAN+rVV10 single point (12 atoms, 288 k-points, spin-polarised): 4.7 min on 16 vCPUs (Intel Xeon).", "Together these used 2.8 vCPU-hours."]}}